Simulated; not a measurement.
{"formula": "Mn7(HPO4)4(PO4)2", "space_group": "P-1", "property": "orbital make-up of the electronic states", "method": {"name": "r²SCAN+U (U = 1.7 eV on Mn), with Löwdin's projections of the states", "program": "our DFT code", "known_error": "In our tests on eleven compounds of Cr to Ni, VASP's U, which acts on other orbitals than our DFT code's, gave the d states 1 to 9 points more of the valence edge, in one made the lowest empty state another band's, and moved the d states' centre up by up to 0.4 eV and the anion's p down by up to 0.6 in the five where those were compared, while another choice of orbitals often changes a share by 10 to 60% of itself."}, "notes": ["Our DFT code projects the states on free atoms' orbitals, made orthogonal by Löwdin's method, and our own script averages over energy, so counts and shares are approximate.", "A shell's centre is the mean energy of the middle 80% of its filled states, over all its element's atoms, and its marks are the means around their 10% and 90% points. Its count includes its share of the bonds, so a formally empty shell has one too.", "Energies are from the valence-band top, and states are counted down to −12 eV. A shell may have gaps between its marks, so its centre is a mean and needn't be a level. Weight in a distant band can pull a mark far out, and the centre too.", "The U lowers the filled states of the shell that it acts on and raises the empty ones, so these figures depend on its size.", "The shares of the highest filled and the lowest empty state are means over any states that are degenerate with them. Those within 0.3 eV can differ, since a flatter band nearby can outweigh that state.", "The remaining notes are on the crystal's structure and ground state.", "In our tests on oxides of divalent Mn or Ni, the gap in r²SCAN with a U was mostly too narrow, by up to 1.8 eV.", "r²SCAN+U can choose the wrong magnetic order, or give one to a crystal that really has none."], "caution": "Some of these results are doubtful; see the notes after them.", "structure": {"cell": {"a": 6.622, "b": 8.063, "c": 9.748, "alpha": 104.17, "beta": 109.74, "gamma": 101.02}, "sites": [["Mn", "1a", 0, 0, 0], ["Mn", "2i", 0.0514, 0.7149, 0.513], ["Mn", "2i", 0.2815, 0.8163, 0.2821], ["Mn", "2i", 0.3876, 0.454, 0.113], ["H", "2i", 0.1808, 0.8749, 0.8099], ["H", "2i", 0.3703, 0.4217, 0.5548], ["P", "2i", 0.0828, 0.5792, 0.8259], ["P", "2i", 0.2296, 0.1419, 0.7808], ["P", "2i", 0.4157, 0.2336, 0.3759], ["O", "2i", 0.0228, 0.1655, 0.665], ["O", "2i", 0.0481, 0.5445, 0.6554], ["O", "2i", 0.1062, 0.7784, 0.9014], ["O", "2i", 0.1245, 0.5401, 0.1677], ["O", "2i", 0.2105, 0.9339, 0.7322], ["O", "2i", 0.2249, 0.185, 0.9423], ["O", "2i", 0.262, 0.0618, 0.2427], ["O", "2i", 0.2803, 0.2979, 0.476], ["O", "2i", 0.2961, 0.5346, 0.9098], ["O", "2i", 0.3849, 0.8028, 0.512], ["O", "2i", 0.4469, 0.2384, 0.7753], ["O", "2i", 0.4905, 0.3861, 0.3212]], "relaxed_in": "r²SCAN+U (U = 1.7 eV on Mn)", "starting_structure": "a measured one from the Crystallography Open Database"}, "values": {"filled_shells": {"Mn 3d": {"electrons_per_atom": 5.2, "centre_eV": -2.44, "lower_mark_eV": -5.2, "upper_mark_eV": -0.7}, "H 1s": {"electrons_per_atom": 0.4, "centre_eV": -9.26, "lower_mark_eV": -10.8, "upper_mark_eV": -5.7}, "P 3p": {"electrons_per_atom": 1.1, "centre_eV": -6.68, "lower_mark_eV": -8.6, "upper_mark_eV": -3.7}, "O 2p": {"electrons_per_atom": 5.1, "centre_eV": -4.54, "lower_mark_eV": -8.2, "upper_mark_eV": -1.9}}, "shares_within_0.3_eV_of_the_valence_band_top_percent": {"Mn 3d": 53, "O 2p": 43, "P 3p": 1, "the rest": 3}, "shares_within_0.3_eV_of_the_conduction_band_bottom_percent": {"H 1s": 4, "Mn 3d": 4, "O 2p": 2, "P 3p": 1, "the rest": 88}, "shares_of_the_highest_filled_state_percent": {"Mn 3d": 52, "O 2p": 44, "P 3p": 1, "the rest": 3}, "shares_of_the_lowest_empty_state_percent": {"H 1s": 5, "Mn 3d": 2, "O 2p": 1, "the rest": 92}, "other_spins_edge_below_the_valence_band_top_eV": 0.13, "other_spins_edge_above_the_conduction_band_bottom_eV": 0.14, "top_and_bottom_have_opposite_spins": false}, "ground_state": {"method": "r²SCAN+U", "program": "our DFT code", "energy_above_hull_meV_per_atom": 0, "magnetic_order": "ferrimagnetic", "kind_of_order_is_decided_in_this_method": false}, "notes_on_the_results": {"notes": ["What a shell has below the lowest energy that is counted, as in the 2s bands of N, O and F, is left out, so its count can be short. That limit may run through a band here, so the marks and centres of H 1s may depend on it.", "The rest of the states lies in shells that aren't named, such as most elements' outer s, or in no orbital, as between the atoms. At the conduction-band bottom it is so large that the named shells are a poor description. Most metals' empty p shells aren't projected on, so their neighbours' counts and shares take in part of that weight.", "The remaining notes are on the crystal's structure and ground state.", "The magnetic order is undecided, since the lowest states are too close to rank with confidence.", "The gap depends on the order: in r²SCAN+U and on the same k-points, another state, with opposed spins and no net moment, has a gap that is 0.19 eV wider."]}, "run_times": {"this_property": ["Our DFT code, r²SCAN+U single point with density of states (41 atoms, 60 k-points, 560-point k-mesh for the density of states, spin-polarised): 6.2 min on 16 vCPUs (AMD EPYC)."]}}